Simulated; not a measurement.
{"film": "amorphous Ga–Zn oxide (Ga:Zn = 2:1)", "defect": "an oxygen vacancy", "series": "Oxygen vacancies in amorphous Ga–Zn oxide (Ga:Zn = 2:1), from site to site", "method": "Plane-wave PAW DFT in our DFT code, at the one k-point (¼, ¼, ¼) and at the film's own fixed lattice. r²SCAN found the structures, with the middle of a smooth cutoff at 330 eV in the searches and then at 540 eV. HSE06, DD-PBE0 and HISS are single points at those structures, at 510 eV. DD-PBE0 has 1/ε∞ = 0.313 of exact exchange, by the film's calculated ε∞, and HISS is a double range-separated hybrid. An even number of electrons was relaxed without spin, and then tested for a lower magnetic state in r²SCAN, but in the hybrids only at saddles with a narrow gap. \"HSE06, relaxed\" is no single point, but has each structure converged again in HSE06. At each charge DFT relaxed starting structures about the site, and for a full shell that stayed there a learned potential proposed more. The lowest form at the site was taken, which needn't be the lowest in the cell. Where hops were searched, it then settled, step by step, into any lower minimum that it reaches with its electrons kept, either over less than 0.2 eV or, if that minimum is no hop away, by a way no higher than its lowest hop. Values are for the settled form unless they say otherwise. A vacancy lies at that O site of the perfect film which is left over when all O are matched to those by the least movement, so it can move while trapped electrons stay on some of the same metals. An ionised one often settles at another site, and its main level then includes that move. Annealing, which wasn't done, would let an ionised one find lower sites and the glass close up further about it, and so raise its levels. A formation energy has the Fermi level at the conduction edge, counts O from ½O₂ and H from ½H₂ at rest, and has Kumagai and Oba's correction for a charge's images. A level (q/q′) is the Fermi level at which those charges tie. Levels are counted from the same method's conduction edge in the perfect cell, with its atoms at rest, so a negative one is in the gap and a positive one in the band. That edge is at Γ, from a 2×2×2 mesh. Electrons that spread over more than a quarter of the atoms are the band's, and give no value. Atoms' shares and charges, lengths and harmonic wavenumbers are r²SCAN's. A free energy adds the ideal gas and three modes for each atom that comes or goes, and no other change in the film's vibrations or edges. To see whether the glass itself had relaxed, each full shell's form was undone, with any missing O put back in the best of up to 25 holes. A form one hop away wasn't, and may include such a gain. It's the end of one of the lowest few hops, and others may end lower. In, Ga and Zn count as bonded to O within 2.65, 2.35 and 2.5 Å, and to H within 2.45, 2.2 and 2.25. A bond to O is broken or made if it passes that by 0.15 Å on both sides. Coordinates are in Å from the O, the vacant site, the H or the middle of two H.", "film's_making": "The film is modelled by 8 cubic, periodic and stoichiometric cells of 168 atoms, with no surface and no hydrogen of their own. A learned potential cooled each from a melt, at 10 K/ps from 1,900 to 700 K, at no pressure. r²SCAN relaxed the cells to zero pressure, though a cube keeps a shear stress of about 1 GPa, and aged them: it put a vacancy (neutral, and +2) or a proton at each O, or a hydride beside each metal atom, relaxed, undid that and relaxed again, and kept any form that was over 0.04 eV lower with no O–O or metal–metal bond. A wider search can still find lower ones. A sputtered or ALD film isn't made so, and its structure may differ.", "known_errors": "At 34 sites r²SCAN's search was repeated with twice the effort and another seed. Of their 60 forms, 49 kept their energy within 0.05 eV. Seven came out lower, by up to 0.4 eV (about 30% of r²SCAN's gap), and four higher, by up to 0.75. Forms in five compositions were relaxed again in cells eight times as large, in r²SCAN at the lower cutoff and with no new search. Some bare vacancies then gave their electrons to the band, and fell by 0.4 to 1.5 eV (30% of r²SCAN's gap or more), so the small cell can hold forms that a film wouldn't. They were all three neutral ones whose filled level lay within 0.3 eV of the conduction edge, three of 13 from there to 0.7, and seven of nine at +1 within 0.6, but none of 13 deeper forms. With electrons kept at the defect, 39 levels moved by 0.05 eV (root mean square; 4% of that gap), and 81 formation energies by 0.06, but 20 others, in which more than five atoms move over 0.5 Å, by 0.18 (15%). At the same structures, 16 r²SCAN levels differed in VASP by 0.04 eV, and 40 formation energies by 0.07 (root mean squares; 3 and 5% of the gap). From each method's conduction edge, 29 levels lay on average 0.57 eV higher in r²SCAN than in the RPA with G₀W₀'s edge, and 0.40 higher in HSE06 (19 and 14% of G₀W₀'s gap). DD-PBE0's and HISS's differed from the RPA's by 2 and 5% of it (root mean squares), though their gaps are 17% wider. Where the ionised vacancy barely stays at its site, how far it settles depends on the search. ", "lab_check": "We found no measured thermodynamic level or formation energy of this defect in an amorphous film, so those and their trends with composition are unchecked. In crystalline ZnO, each method makes the vacancy deep, with no stable +1 charge, as is observed. Its filled level's depth there was 32% (1.0 eV) less than its absorption peak's energy in HSE06, which misses our bar of 0.8 eV, and 9 to 11% less in DD-PBE0 and HISS. With no bar set, 53 neutral vacancies' filled levels in amorphous InGaZnO₄ were compared with the mean optical depths of states in two sorts of transistor, which were put down to vacancies only by comparison with DFT. On average HSE06's were 17 and 31% too shallow, DD-PBE0's 36 and 13% too deep, and HISS's within 15%. HSE06's gap of amorphous InGaZnO₄ is 21% under measured ones, and DD-PBE0's and HISS's are 8 to 9% over.", "cell": {"atoms": "Ga48 Zn24 O96", "side_Å": 12.69, "film's_density_g/cm³": 5.08}, "site": "cell 3, site 93 (Ga2Zn2), an O that was chosen at random, apart from its cell's others", "that_O_in_the_perfect_film": {"its_metals_(and_how_many_O_each_has)": "Ga at 1.85 Å (4 O), Ga at 2.03 Å (5 O), Zn at 2.12 Å (5 O), Zn at 2.15 Å (5 O)", "Bader_charge_e": -1.31, "electron's_potential_energy_over_the_mean_at_O_eV": 0.14, "atoms_within_3.5_Å_xyz": "O 0.00 0.00 0.00; Ga -1.14 1.44 -0.13; Ga 0.38 -1.34 -1.48; Zn -0.50 -1.41 1.51; Zn 1.72 1.27 0.27; O -0.36 -2.57 -0.26; O 0.10 2.78 0.13; O 2.09 0.17 1.90; O 0.16 -0.08 -2.91; O 2.25 -1.62 -1.34; O -2.17 1.45 -1.63; O -2.61 1.31 1.17; O -2.96 -1.37 -0.08; O 2.71 1.20 -1.44; O -0.93 -0.33 3.18; O 1.09 -2.68 1.96"}, "cell's_gap_eV": {"r²SCAN": 1.63, "HSE06": 2.83, "DD-PBE0": 4.18, "HISS": 3.8, "HSE06, relaxed": 2.89}, "calculated_static_permittivity_in_the_correction": 10.4, "charges": [{"charge": "+2", "starting_structures": "30, of which 8 went to another place or bonding", "film's_change": {"furthest_move": "Ga by 1.31 Å", "move_over_0.5_Å": "1 Ga, 1 O and 1 Zn", "bonds_broken": "1 Ga–O and 1 Zn–O", "bonds_made": "2 Ga–O"}, "atoms_within_3.5_Å_xyz": "Ga 0.43 -1.41 -1.55; O -0.35 -2.18 -0.09; O 0.01 0.28 -2.20; Ga -0.55 1.94 -1.20; Zn -0.53 -1.53 1.78; O 1.86 0.16 1.78; O 0.42 2.63 0.10; Zn 2.18 1.54 0.42; O 2.28 -1.59 -1.37; O -2.24 1.52 -1.69; O -2.74 1.21 1.39; O -0.87 -0.26 3.19; O 2.81 1.26 -1.42; O -3.11 -1.47 -0.06", "formation_energy_eV": {"r²SCAN": 4.1, "HSE06": 4.4, "DD-PBE0": 5.57, "HISS": 5.43, "HSE06, relaxed": 4.44}, "of_which_the_images'_correction_in_r²SCAN_eV": 0.52, "a_lower_form_one_hop_away": {"hop": "the vacancy moves", "barrier_in_r²SCAN_eV": 0.72, "formation_energy_eV": {"r²SCAN": 3.56, "HSE06": 3.91, "DD-PBE0": 5.11, "HISS": 5.02, "HSE06, relaxed": 3.89}}}, {"charge": "+1", "starting_structures": "4, of which 1 gave electrons to the conduction band", "trapped_electrons": {"of_the_highest_filled_level": "Ga with 3 O has 33% (and gains 0.52 e), Zn with 3 O has 12% (and gains 0.14 e)", "closest_of_those_metals": "Ga–Zn at 2.94 Å, against 2.90 in the perfect film"}, "film's_change": {"furthest_move": "Ga by 1.20 Å", "move_over_0.5_Å": "1 Ga and 1 O", "bonds_broken": "1 Ga–O and 2 Zn–O", "bonds_made": "1 Ga–O"}, "trapped_electrons'_Kohn–Sham_level_eV": {"r²SCAN": -0.9, "HSE06": -1.55, "DD-PBE0": -2.73, "HISS": -2.19, "HSE06, relaxed": -1.58}, "formation_energy_eV": {"r²SCAN": 4.46, "HSE06": 4.58, "DD-PBE0": 5.24, "HISS": 5.33, "HSE06, relaxed": 4.61}, "of_which_the_images'_correction_in_r²SCAN_eV": 0.13}, {"charge": "0", "starting_structures": "35, of which 2 gave electrons to the conduction band", "trapped_electrons": {"of_the_highest_filled_level": "Ga with 3 O has 26% (and gains 0.77 e), Zn with 3 O has 21% (and gains 0.42 e)", "closest_of_those_metals": "Ga–Zn at 2.41 Å, against 2.90 in the perfect film"}, "film's_change": {"furthest_move": "Ga by 1.16 Å", "move_over_0.5_Å": "1 Ga and 2 O", "bonds_broken": "2 Ga–O and 1 Zn–O", "bonds_made": "2 Ga–O"}, "atoms_within_3.5_Å_xyz": "Zn 1.67 1.24 0.19; O -0.46 -2.07 -0.16; Ga 0.39 -1.44 -1.64; Ga -0.39 2.07 -0.74; Zn -0.50 -1.50 1.71; O 1.85 0.08 1.79; O 0.14 -0.05 -2.83; O -2.01 1.57 -1.56; O 2.24 -1.60 -1.43; O -0.89 -0.27 3.17; O -2.76 1.23 1.41; O 2.79 1.18 -1.50; O -0.06 2.26 2.67", "trapped_electrons'_Kohn–Sham_level_eV": {"r²SCAN": -1.07, "HSE06": -1.78, "DD-PBE0": -2.93, "HISS": -2.37, "HSE06, relaxed": -1.78}, "formation_energy_eV": {"r²SCAN": 3.89, "HSE06": 3.71, "DD-PBE0": 3.84, "HISS": 4.12, "HSE06, relaxed": 3.71}}], "level_(+2/0)_from_the_conduction_edge_eV": {"r²SCAN": -0.11, "HSE06": -0.34, "DD-PBE0": -0.87, "HISS": -0.65, "HSE06, relaxed": -0.37}, "that_level_with_the_lower_forms_one_hop_away_eV": {"r²SCAN": 0.16, "HSE06": -0.1, "DD-PBE0": -0.64, "HISS": -0.45, "HSE06, relaxed": -0.09}, "stable_charge_at_the_conduction_edge,_before_any_hop": {"r²SCAN": "0", "HSE06": "0", "DD-PBE0": "0", "HISS": "0", "HSE06, relaxed": "0"}, "those_methods_agree_on_it": true, "levels_with_every_charge_at_the_chosen_site_eV": {"(+2/+1)": {"r²SCAN": 0.36, "HSE06": 0.18, "DD-PBE0": -0.33, "HISS": -0.1, "HSE06, relaxed": 0.17}, "(+1/0)": {"r²SCAN": -0.58, "HSE06": -0.87, "DD-PBE0": -1.4, "HISS": -1.21, "HSE06, relaxed": -0.9}}, "correlation_energy_U_there,_the_second_electron's_level_less_the_first's_eV": {"r²SCAN": -0.94, "HSE06": -1.05, "DD-PBE0": -1.07, "HISS": -1.11, "HSE06, relaxed": -1.07}, "notes": ["In r²SCAN, the other charge is the stable one after that hop."], "note_on_the_runs": "A run of rough relaxations has up to four, with the time of all and the steps of the longest.", "run_times": ["rough r²SCAN relaxations of a search, in our DFT code, 24 runs (167 to 168 atoms): 66 to 1,193 s each on 4 vCPUs (AMD EPYC, Intel Xeon).", "relaxations with a learned potential, and not DFT, 2 runs (167 atoms): 6 to 7 s each on one shared H100.", "r²SCAN relaxation and single point, in our DFT code, 6 runs (167 to 168 atoms): 146 to 649 s each on 8 vCPUs (AMD EPYC, Intel Xeon).", "single points in HSE06, DD-PBE0, HISS, with the search for lower states, in our DFT code, 3 runs (167 atoms): 691 to 4,875 s each on 16 vCPUs (AMD EPYC, Intel Xeon).", "HSE06 relaxation and single point, in our DFT code, 3 runs (167 atoms): 362 to 1,355 s each on 16 vCPUs (AMD EPYC, Intel Xeon).", "the molecule O₂ in each method, in our DFT code (2 atoms): 43 s on one H200.", "r²SCAN force constants by finite differences, in our DFT code (168 atoms): 182 s on 8 vCPUs (AMD EPYC).", "single points in HSE06, DD-PBE0, HISS, with the search for lower states, in our DFT code (168 atoms): 39 s on one H100.", "HSE06 relaxation and single point, in our DFT code (168 atoms): 20 s on one H100.", "single points in r²SCAN, HSE06, DD-PBE0, HISS, with the search for lower states, in our DFT code (168 atoms): 125 s on one H100.", "single points in HSE06, with the search for lower states, in our DFT code (168 atoms): 35 s on one H100."]}